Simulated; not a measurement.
{"formula": "Ba4IrAg", "space_group": "C2/c", "property": "relaxed structure and formation energy", "method": {"name": "r²SCAN", "program": "our DFT code", "known_error": "On alloys and other crystals with few anions or none in our tests, it missed measured formation enthalpies by 0.05 eV per atom and volumes by 1.5% on average. Its competing phases and elements may have used any of our builds. Put on one zero, their energies agreed within 0.13 meV per atom in nine of ten, but about one magnetic run in fifty ended in another state."}, "notes": ["A learned potential took the relaxation's first steps, and DFT finished it. No distortion of lower symmetry was looked for, except any that an order of spins or orbitals brings, so the crystal may be unstable against one.", "The values with spin–orbit coupling rest on a further run, with no atom moved. All the others leave it out. In our tests on six compounds, our DFT code and VASP differed by 0.01 eV per atom on average in the coupling's effect on the formation energy.", "The hull is built from a list of measured and predicted phases of these elements, in the same method. Most of those were relaxed by a learned potential and then loosely by DFT, which in a few left the potential's cell as it was.", "In our tests the cohesive energies of 22 transition metals missed by 0.4 eV per atom on average, and a compound carries its elements' errors in proportion.", "The states at the Fermi level are averaged over about 0.1 eV.", "A label such as Ba1 counts that element's sites, in the structure's order.", "The formation energy is relative to bcc Ba, fcc Ir and fcc Ag.", "Our list of phases has no other structure of this formula, so none was compared."], "structure": {"cell": {"a": 10.238, "b": 16.432, "c": 7.79, "beta": 128.11}, "sites": [["Ba", "8f", 0.166, 0.2112, 0.174], ["Ba", "8f", 0.2359, 0.0354, 0.7287], ["Ir", "4e", 0, 0.0901, 0.25], ["Ag", "4e", 0, 0.6262, 0.25]], "relaxed_in": "r²SCAN", "before_relaxation": {"source": "a calculated one from the Alexandria database", "space_group": "C2/c", "cell": {"a": 10.29, "b": 16.727, "c": 7.86, "beta": 127.53}, "sites": [["Ba", "8f", 0.1606, 0.2089, 0.166], ["Ba", "8f", 0.2363, 0.0377, 0.7331], ["Ir", "4e", 0, 0.0832, 0.25], ["Ag", "4e", 0, 0.6268, 0.25]]}}, "values": {"formation_energy_eV_per_atom": -0.205, "energy_above_hull_meV_per_atom": 38, "cohesive_energy_eV_per_atom": 3.23, "band_gap_eV": 0.0, "states_at_fermi_level_per_eV_per_atom": 0.39, "unenhanced_sommerfeld_coefficient_mJ_per_K2_per_mol_of_atoms": 0.92, "density_g_per_cm3": 5.47, "volume_Å3_per_atom": 42.96, "magnetic_order": "none", "formation_energy_with_spin_orbit_eV_per_atom": -0.183, "band_gap_with_spin_orbit_eV": 0.0, "states_at_fermi_level_with_spin_orbit_per_eV_per_atom": 0.4, "dimensions_of_bonding": 3, "is_polar": false, "nearest_neighbours_Å": {"Ba–Ir": 2.9, "Ba–Ag": 3.39}, "neighbours": {"Ba1": "1 Ir at 2.90 Å and 2 Ag at 3.39 and 3.74 Å", "Ba2": "2 Ir at 3.07 and 3.26 Å and 2 Ag at 3.53 and 3.72 Å", "Ir": "6 Ba (2 at 2.90, 2 at 3.07 and 2 at 3.26 Å) [octahedron, uneven bonds, angles 79 to 109°]", "Ag": "8 Ba at 3.39 to 3.74 Å"}, "lowest_mixture_of_other_formulas": [{"formula": "Ba4Ir", "space_group": "Cmmm", "share_of_atoms": 0.542, "formation_energy_eV_per_atom": -0.211, "structure_is_from": "OQMD"}, {"formula": "BaAg", "space_group": "Pnma", "share_of_atoms": 0.333, "formation_energy_eV_per_atom": -0.267, "structure_is_from": "the Materials Project"}, {"formula": "Ba8Ir7", "space_group": "P-6m2", "share_of_atoms": 0.125, "formation_energy_eV_per_atom": -0.312, "structure_is_from": "our own calculations"}], "energy_above_that_mixture_meV_per_atom": 38}, "notes_on_the_results": {"notes": ["No lower state came from starting with parallel spins."]}, "run_times": {"relaxation_and_ground_state": ["The learned potential PET-MAD, first guess at the structure, which DFT may not use (12 atoms): 12 s on 4 vCPUs (AMD EPYC).", "Our DFT code, r²SCAN single point, 2 runs (12 atoms): 24 s (75 k-points, light settings) and 69 s (3×3×3 k-mesh, spin-polarised) on 4 vCPUs (AMD EPYC).", "Our DFT code, r²SCAN single point, 2 runs (12 atoms, 75 k-points, spin-polarised, light settings): 16 to 24 s each on 16 vCPUs (AMD EPYC).", "Our DFT code, r²SCAN relaxation, 2 runs (12 atoms): 19 s (168 k-points, 2 steps) and 21 s (72 k-points, 7 steps) on 16 vCPUs (AMD EPYC).", "Our DFT code, r²SCAN single point with band energies (12 atoms, 90 k-points, bands at 157 k-points): 36 s on 16 vCPUs (AMD EPYC).", "Our DFT code, r²SCAN single point with density of states (12 atoms, 45 k-points, 360-point k-mesh for the density of states): 16 s on 16 vCPUs (AMD EPYC).", "Our DFT code, r²SCAN+SOC single point with density of states (12 atoms, 45 k-points, 360-point k-mesh for the density of states): 78 s on 16 vCPUs (AMD EPYC).", "Together these used 63 vCPU-minutes."]}}